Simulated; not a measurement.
{"formula": "CuMoC2O4NH5", "space_group": "P-1", "property": "electric field gradients and quadrupole couplings", "method": {"name": "r²SCAN", "program": "dft", "known_error": "In our tests on 74 crystals, none a known magnet or with a U, 83 quadrupole couplings lay typically 10% from the measured ones, but small ones can be far off, and in four salts with nearly degenerate d orbitals Fe's Mössbauer splittings were mostly 1.6 to 3 times too large."}, "notes": ["The gradients are for atoms at rest. Vzz is the tensor's principal value of largest size. A coupling is the size of eQVzz/h, for the isotope's tabulated quadrupole moment Q (Stone, IAEA, INDC(NDS)-0833, 2021). A site's number counts its element's sites in the structure's order.", "The gradients are those of the magnetic state, whose order, uneven filling of the orbitals or slight distortion can give a site a gradient or an asymmetry that the structure's symmetry forbids. Where it makes a site's atoms differ, the largest is given. An NQR line leaves out the hyperfine field of that order, which would split it.", "Our tests had no ²H, and no ¹⁴N in a molecule. Where water or a CH₃, NH₃ or NH₄ group turns, a measured coupling is an average, and can be far smaller.", "The remaining notes are on the crystal's structure and ground state.", "r²SCAN binds monovalent Cu in oxides too weakly against divalent Cu and the metal, by about 0.1 eV for each Cu atom in our test against measurement. So it makes Cu₂O unstable against CuO and Cu, though the real one is stable.", "r²SCAN can choose the wrong magnetic order, or give one to a crystal that really has none."], "caution": "Some of these results are doubtful; see the notes after them.", "values": {"sites": {"N": {"Vzz_1e21_V_per_m2": -5.65, "asymmetry": 0.38, "isotope": "14N", "quadrupole_coupling_size_MHz": 2.79, "highest_NQR_line_MHz": 2.36}, "H1": {"Vzz_1e21_V_per_m2": 2.94, "asymmetry": 0.08, "isotope": "2H", "quadrupole_coupling_size_MHz": 0.203, "highest_NQR_line_MHz": 0.157}, "H2": {"Vzz_1e21_V_per_m2": 2.62, "asymmetry": 0.05, "isotope": "2H", "quadrupole_coupling_size_MHz": 0.181, "highest_NQR_line_MHz": 0.138}, "H3": {"Vzz_1e21_V_per_m2": 2.7, "asymmetry": 0.05, "isotope": "2H", "quadrupole_coupling_size_MHz": 0.186, "highest_NQR_line_MHz": 0.142}, "H4": {"Vzz_1e21_V_per_m2": 2.62, "asymmetry": 0.06, "isotope": "2H", "quadrupole_coupling_size_MHz": 0.181, "highest_NQR_line_MHz": 0.139}, "H5": {"Vzz_1e21_V_per_m2": 2.66, "asymmetry": 0.05, "isotope": "2H", "quadrupole_coupling_size_MHz": 0.184, "highest_NQR_line_MHz": 0.14}, "Cu": {"Vzz_1e21_V_per_m2": -13.3, "asymmetry": 0.27, "Vzz_axis": "at 81° to its shortest bond (to O)", "isotope": "63Cu", "quadrupole_coupling_size_MHz": 70.9, "highest_NQR_line_MHz": 35.9}, "Mo": {"Vzz_1e21_V_per_m2": 6.73, "asymmetry": 0.12, "isotope": "95Mo", "quadrupole_coupling_size_MHz": 3.58, "highest_NQR_line_MHz": 1.07}, "C1": {"Vzz_1e21_V_per_m2": 2.79, "asymmetry": 0.38}, "C2": {"Vzz_1e21_V_per_m2": 2.9, "asymmetry": 0.43}, "O1": {"Vzz_1e21_V_per_m2": 4.68, "asymmetry": 0.74, "isotope": "17O", "quadrupole_coupling_size_MHz": 2.9, "highest_NQR_line_MHz": 0.8}, "O2": {"Vzz_1e21_V_per_m2": -4.39, "asymmetry": 0.42, "isotope": "17O", "quadrupole_coupling_size_MHz": 2.72, "highest_NQR_line_MHz": 0.79}, "O3": {"Vzz_1e21_V_per_m2": 2.25, "asymmetry": 0.76, "isotope": "17O", "quadrupole_coupling_size_MHz": 1.39, "highest_NQR_line_MHz": 0.383}, "O4": {"Vzz_1e21_V_per_m2": -2.24, "asymmetry": 0.93, "isotope": "17O", "quadrupole_coupling_size_MHz": 1.39, "highest_NQR_line_MHz": 0.371}}}, "structure": {"cell": {"a": 5.589, "b": 6.809, "c": 9.21, "alpha": 100.68, "beta": 101.72, "gamma": 111.66}, "sites": [["N", "2i", 0.0539, 0.0123, 0.1629], ["H", "2i", 0.1103, 0.8849, 0.1636], ["H", "2i", 0.1968, 0.3165, 0.1155], ["H", "2i", 0.2772, 0.9334, 0.9318], ["H", "2i", 0.3603, 0.1943, 0.8979], ["H", "2i", 0.4477, 0.2281, 0.1833], ["Cu", "2i", 0.0642, 0.118, 0.3813], ["Mo", "2i", 0.1999, 0.6632, 0.3896], ["C", "2i", 0.2237, 0.0732, 0.9402], ["C", "2i", 0.2444, 0.1739, 0.1071], ["O", "2i", -0.0041, 0.6267, 0.6444], ["O", "2i", 0.0032, 0.8269, 0.4168], ["O", "2i", 0.2786, 0.6978, 0.2215], ["O", "2i", 0.5002, 0.761, 0.5374]], "relaxed_in": "r²SCAN", "starting_structure": "a measured one from the Crystallography Open Database"}, "ground_state": {"method": "r²SCAN", "program": "dft", "energy_above_hull_meV_per_atom": 150, "magnetic_order": "antiferromagnetic"}, "notes_on_the_results": {"notes": ["By Löwdin's projections, Cu's d orbitals hold 9.29 electrons, and dxy + dx²−y² − (dxz + dyz)/2 − dz² is −0.57, with z along the axis of Vzz. These counts move charge from anions to cations, so they compare only between sites with like neighbours, and to about 0.03 electron. A positive imbalance makes Vzz more positive, but uneven p orbitals, which aren't counted, often outweigh it.", "Where the asymmetry is near 1, Vzz's sign and axis say little.", "The remaining notes are on the crystal's structure and ground state.", "Without a U, the gap in r²SCAN of a compound with moments on an open d shell can be several times too narrow."]}, "run_times": {"this_property": ["r²SCAN single point with electric field gradients (56 atoms, 72 k-points, spin-polarised): 73 s on 16 vCPUs (AMD EPYC).", "r²SCAN single point (56 atoms, 72 k-points, spin-polarised): 80 s on 16 vCPUs (AMD EPYC).", "Together these used 41 vCPU-minutes."]}}